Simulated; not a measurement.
{"film": "densified amorphous SiO₂", "guest": "Nb", "charge": "+1", "method": "Plane-wave PAW DFT in our DFT code, at Γ, in fixed periodic cells with one added atom of the guest. Many starts were proposed by a learned potential, and r²SCAN found every structure here, with a cutoff of 330 eV, coarse grids and a held total spin. Energies are single points at those structures, with a free spin and the program's search for lower electronic states, in r²SCAN, r²SCAN+rVV10 and PBEsol at 570 eV, and in HSE06 and DD-PBE0 at 510 eV. (The cutoffs are smooth, and the program's warnings quote their upper ends, 10% higher.) Another method may prefer another site, spin or path than r²SCAN's. DD-PBE0 is PBE0 with 1/ε∞ of exact exchange, here 0.43. A full shell with a wide gap was tested for a magnetic state only in r²SCAN. There is no spin–orbit coupling, and no thermal or zero-point term. A cell's highest filled and lowest empty Kohn–Sham levels are given where they lie at the guest, shifted for its images, which can put them outside the gap.", "cells": "The film is modelled by 5 periodic cells, with no surface, which were chosen from 12 for a low energy and a wide gap. Each was built from chosen groups, with no dangling bond, by Wooten, Winer and Weaire's bond switching on our own rough springs, at a chosen 2.7 g/cm³, so its chemistry is assumed, and a deposited film has more defects. The learned potential PET-MAD-S 1.6 then relaxed each, with or without a brief anneal, and kept whichever of 40 or more local disturbances lowered it, and r²SCAN+rVV10 relaxed it to zero stress. This record uses 2 of them.", "check_against_measurements": "This film and charge haven't been checked. In the method's main check, which it missed, singly charged ions' barriers in SiO₂ and As₂Se₃ were about a quarter too low. Six looser comparisons were from 56% too low to 31% too high, and four disputed or doubtful measurements were missed by factors of 2 to 9.", "known_errors": "Cells' barriers scatter by a median 21% of their mean. A missed chain leaves a barrier too high, and a missed site too low. Searched twice as hard from another seed, 11 barriers under 2.8 eV moved by a mean of 7% (37% at worst). Higher ones are usually too high: 11 moved by a mean of 12% (39% at worst), mostly downwards. The RPA, at r²SCAN's structures, differed from 113 full shells' barriers by a mean of 4%, and VASP's r²SCAN from 14 barriers by 1%. In cells four times as large, 9 barriers at charge +1 moved by a mean of 1.4%, and 3 other saddles weren't found again. Real films have rarer and deeper traps, and other defects, than a few small cells do.", "film_alone": {"atoms_in_a_cell": {"Si": 40, "O": 80}, "density_g_per_cm3": 2.57, "r²SCAN_permittivity_at_Γ_as_a_median_of_three_cells": {"static": 4.32, "optical": 2.33}, "gap_at_Γ_eV": {"r²SCAN": 6.37, "r²SCAN+rVV10": 6.26, "PBEsol": 5.62, "HSE06": 7.54, "DD-PBE0": 10.23}}, "definitions": "A cell's barrier is the highest top on the lowest chain of hops found that takes the guest from its lowest site to a site at least 10 Å away, and counts from the lowest site. The search, in r²SCAN, pulled the guest from the low sites in many directions, ran elastic bands between some of them, converged the saddles that mattered, and relaxed to both sides of each. The other methods were run only at the first site and r²SCAN's one or two highest tops, so they can miss their own highest. It's that atom's own barrier, with no field and no other defect. The charge is the whole cell's, and the barrier has no correction for its images. The film's strain energy is that of its atoms as they stand, with the guest taken away, over the untouched film. Its lasting change compares the last site with the first, each emptied and relaxed. Two of the film's atoms count as bonded up to 0.33 Å over their covalent radii's sum, unless both are Si, Ge, B or P and they share two or more N, O or C neighbours. A bond is listed as broken or made only if their distance also changes by over 0.5 Å, and a metal's contacts with metals, Si or Ge aren't listed.", "this_charge's_mean_energy_over_the_stablest_at_mid-gap_eV": {"r²SCAN": 0.0, "HSE06": 0.07}, "mean_barrier_eV": {"r²SCAN": 2.17, "r²SCAN+rVV10": 2.17, "PBEsol": 2.03, "HSE06": 2.18, "DD-PBE0": 2.26}, "methods_spread_percent_of_r²SCAN's": 11, "methods_agree_on_the_cells'_order": false, "rates": {"about": "log₁₀ of the rate a second of such a move, from each method's mean barrier, with an assumed prefactor of 10¹³ a second, no field, and the film and the charge unchanged. An error of 0.2 eV is 1.5 powers of ten at 400 °C.", "100 °C": {"r²SCAN": -16.3, "r²SCAN+rVV10": -16.3, "PBEsol": -14.4, "HSE06": -16.4, "DD-PBE0": -17.5, "r²SCAN's_slowest_and_fastest_cells": [-17.3, -15.4]}, "400 °C": {"r²SCAN": -3.2, "r²SCAN+rVV10": -3.2, "PBEsol": -2.2, "HSE06": -3.3, "DD-PBE0": -3.9, "r²SCAN's_slowest_and_fastest_cells": [-3.8, -2.7]}}, "by_cell": {"cell 1": {"search": "7 paths that a learned potential proposed, 649 pulls (32 of them drawing together atoms of the film that had lost a bond) and 27 bands met 228 sites and 52 converged saddles, in 18,088 force calls, of which the last 4,577 gained little or nothing.", "barrier_eV": {"r²SCAN": 2.1, "r²SCAN+rVV10": 2.11, "PBEsol": 2.1, "HSE06": 2.12, "DD-PBE0": 2.12}, "r²SCAN": {"lowest_site": {"film's_bonds_changed": {"broken": {"Si–O": 1}}, "neighbours_Å": "O 1.91, O 2.31, O 2.35, O 2.43, Si 2.64, O 2.73", "guest's_Bader_charge_e": 1.7, "cell's_moment_μB": 2.0, "guest's_Hirshfeld_moment_μB": 1.62, "highest_filled_level": {"over_the_film's_valence_edge_eV": 2.38, "share_on_the_guest": 0.7}, "lowest_empty_level": {"over_the_film's_valence_edge_eV": 4.04, "share_on_the_guest": 0.69}, "film's_strain_energy_eV": 6.48, "atoms_within_3.6_Å_of_the_guest_xyz": "O 0.14 1.13 -1.53; O -1.61 1.50 0.72; O -0.75 -2.08 0.80; O 0.27 -1.95 -1.42; Si 2.56 0.03 0.65; O -0.60 0.34 2.64; Si -2.09 0.73 2.11; Si 0.10 -3.10 -0.22; Si 1.38 1.08 -2.60; Si -2.41 -1.98 0.94; O 2.03 -0.41 -2.53; O 2.76 -1.51 1.17; O -2.85 -1.76 -0.58; O -2.82 -0.66 1.79; Si 1.38 -1.87 -2.66; O 1.52 2.98 1.26"}, "highest_top": {"distance_from_the_lowest_site_Å": 9.2, "film's_bonds_changed_since_then": {"made": {"Si–O": 1}}, "neighbours_Å": "O 2.23, O 2.27, Si 2.42, O 2.58, O 2.58, O 2.58", "guest's_Bader_charge_e": 1.2, "cell's_moment_μB": 2.0, "guest's_Hirshfeld_moment_μB": 1.71, "highest_filled_level": {"over_the_film's_valence_edge_eV": 2.76, "share_on_the_guest": 0.71}, "lowest_empty_level": {"over_the_film's_valence_edge_eV": 4.3, "share_on_the_guest": 0.77}, "film's_strain_energy_eV": 2.59, "atoms_within_3.6_Å_of_the_guest_xyz": "O -0.86 0.09 2.05; O -0.43 2.10 -0.76; Si 1.42 1.88 -0.54; O -0.16 -2.54 -0.42; O 0.83 -1.72 1.74; O -1.81 0.31 -1.82; O 1.90 1.12 -1.98; O 2.62 1.30 0.49; O 2.48 -1.38 -1.17; O -3.06 -0.56 0.29; Si -0.18 -1.18 2.89; Si -1.60 1.98 -1.88; Si 0.80 -3.09 0.80; Si -3.00 -0.71 -1.32; Si -1.66 1.40 2.72; Si -1.09 -2.97 -1.72"}, "hops": [{"top_eV": 1.67, "neighbours_at_the_top_Å": "O 2.18, O 2.32, O 2.33, O 2.38, O 2.62", "next_site_eV": 0.26, "neighbours_there_Å": "O 1.96, O 2.28, O 2.37, Si 2.58, O 2.64, O 2.68", "guest_moves_Å": 1.0, "film's_largest_move_Å": 2.1, "lesser_sites_passed": 1}, {"top_eV": 1.51, "neighbours_at_the_top_Å": "O 1.92, O 2.36, O 2.46, Si 2.49, O 2.87", "next_site_eV": 1.01, "neighbours_there_Å": "O 1.93, O 2.31, O 2.41, Si 2.51, O 2.53, O 2.77", "guest_moves_Å": 3.4, "film's_largest_move_Å": 0.8, "lesser_sites_passed": 2}, {"top_eV": 1.53, "top_is": "the highest point of a pull or a band, as no saddle converged", "neighbours_at_the_top_Å": "O 2.20, O 2.25, O 2.40, O 2.72, O 2.75", "next_site_eV": 1.01, "neighbours_there_Å": "O 2.28, O 2.30, O 2.35, O 2.38", "guest_moves_Å": 2.5, "film's_largest_move_Å": 0.8, "lesser_sites_passed": 3}, {"top_eV": 1.62, "top_is": "a site with next to no barrier beside it", "neighbours_at_the_top_Å": "O 2.18, O 2.21, O 2.44, O 2.86", "next_site_eV": 1.2, "neighbours_there_Å": "O 2.02, O 2.27, O 2.29, O 2.34, O 2.41, Si 2.46, O 2.65", "guest_moves_Å": 3.7, "film's_largest_move_Å": 1.1, "lesser_sites_passed": 3}, {"top_eV": 2.1, "top_is": "the highest point of a pull or a band, as no saddle converged", "neighbours_at_the_top_Å": "O 2.23, O 2.27, Si 2.42, O 2.58, O 2.58, O 2.58", "next_site_eV": 1.71, "neighbours_there_Å": "O 2.21, O 2.27, O 2.29, O 2.47, Si 2.47, O 2.82", "guest_moves_Å": 1.5, "film's_largest_move_Å": 0.6, "lesser_sites_passed": 1}, {"top_eV": 2.0, "neighbours_at_the_top_Å": "O 2.23, O 2.29, O 2.29, O 2.50", "next_site_eV": 2.03, "neighbours_there_Å": "O 2.26, O 2.29, O 2.32, O 2.36, Si 2.48, O 2.62", "guest_moves_Å": 1.9, "film's_largest_move_Å": 0.5, "lesser_sites_passed": 2}], "film's_bonds_changed_at_the_end": {"made": {"Si–O": 1}}, "lasting_change_in_the_film_eV": 0.0}}, "cell 2": {"search": "7 paths that a learned potential proposed, 396 pulls (38 of them drawing together atoms of the film that had lost a bond) and 13 bands met 152 sites and 40 converged saddles, in 11,924 force calls, of which the last 3,728 gained little or nothing.", "barrier_eV": {"r²SCAN": 2.25, "r²SCAN+rVV10": 2.24, "PBEsol": 1.96, "HSE06": 2.24, "DD-PBE0": 2.41}, "r²SCAN": {"lowest_site": {"film's_bonds_changed": {"broken": {"Si–O": 1}}, "neighbours_Å": "O 1.91, O 2.34, O 2.34, O 2.49, O 2.52, Si 2.61", "guest's_Bader_charge_e": 1.67, "cell's_moment_μB": 2.0, "guest's_Hirshfeld_moment_μB": 1.64, "highest_filled_level": {"over_the_film's_valence_edge_eV": 2.46, "share_on_the_guest": 0.7}, "lowest_empty_level": {"over_the_film's_valence_edge_eV": 4.09, "share_on_the_guest": 0.7}, "film's_strain_energy_eV": 6.58, "atoms_within_3.6_Å_of_the_guest_xyz": "O 1.15 -0.02 -1.53; O -1.70 0.39 -1.56; O -2.17 0.41 0.79; O 1.55 -1.39 1.36; O -0.48 -0.53 2.42; Si 0.38 2.52 0.52; Si -1.84 0.38 2.41; Si -3.06 0.54 -0.59; Si 0.96 -1.16 2.90; Si 2.50 0.48 -2.26; O -1.18 3.11 0.77; O 1.15 2.75 1.96; O 0.53 -3.51 0.32; Si -1.55 0.29 -3.21"}, "highest_top": {"distance_from_the_lowest_site_Å": 3.9, "film's_bonds_changed_since_then": {"broken": {"Si–O": 2}, "made": {"Si–O": 1}}, "neighbours_Å": "O 2.01, O 2.23, Si 2.38, O 2.44, O 2.47, O 2.56", "guest's_Bader_charge_e": 1.61, "cell's_moment_μB": 2.0, "guest's_Hirshfeld_moment_μB": 1.61, "highest_filled_level": {"over_the_film's_valence_edge_eV": 2.63, "share_on_the_guest": 0.68}, "lowest_empty_level": {"over_the_film's_valence_edge_eV": 4.09, "share_on_the_guest": 0.71}, "film's_strain_energy_eV": 7.24, "atoms_within_3.6_Å_of_the_guest_xyz": "O -0.29 1.13 -1.64; O -2.18 -0.47 0.01; Si -1.02 -1.35 -1.67; O 0.27 -1.07 2.18; O 0.99 -2.25 0.22; O 2.12 0.89 -1.14; Si 1.09 0.98 -2.44; Si 1.60 -1.91 1.69; Si -2.84 0.84 0.72; O -2.22 2.15 -0.04; O 1.98 1.48 2.11; O -2.28 0.86 2.26; O 2.86 -0.90 1.66; O -0.70 -2.95 -1.63; O 1.16 -0.46 -3.21"}, "hops": [{"top_eV": 2.21, "neighbours_at_the_top_Å": "O 2.26, O 2.32, O 2.33, O 2.37, O 2.41, Si 2.62", "next_site_eV": 0.75, "neighbours_there_Å": "O 1.94, O 2.23, O 2.33, O 2.35, Si 2.51", "guest_moves_Å": 2.3, "film's_largest_move_Å": 2.4, "lesser_sites_passed": 2}, {"top_eV": 1.45, "neighbours_at_the_top_Å": "O 1.94, O 2.06, O 2.25, Si 2.39, O 2.51, O 2.70, O 2.88", "next_site_eV": 0.74, "neighbours_there_Å": "O 1.94, O 1.98, O 2.28, Si 2.45, O 2.56, O 2.83", "guest_moves_Å": 1.3, "film's_largest_move_Å": 1.1}, {"top_eV": 2.25, "neighbours_at_the_top_Å": "O 2.01, O 2.23, Si 2.38, O 2.44, O 2.47, O 2.56", "next_site_eV": 1.21, "neighbours_there_Å": "O 2.00, O 2.26, O 2.26, O 2.31, Si 2.53, O 2.61", "guest_moves_Å": 4.0, "film's_largest_move_Å": 1.4, "lesser_sites_passed": 4}, {"top_eV": 2.06, "neighbours_at_the_top_Å": "O 2.23, O 2.23, O 2.30, Si 2.42, O 2.52, O 2.75", "next_site_eV": 1.02, "neighbours_there_Å": "O 1.97, O 2.28, O 2.41, O 2.45, Si 2.53", "guest_moves_Å": 2.1, "film's_largest_move_Å": 0.9}, {"top_eV": 2.21, "neighbours_at_the_top_Å": "O 2.15, O 2.21, O 2.30, O 2.89", "next_site_eV": 1.43, "neighbours_there_Å": "O 2.27, O 2.37, O 2.37, Si 2.45, O 2.45, O 2.69", "guest_moves_Å": 2.0, "film's_largest_move_Å": 1.0, "lesser_sites_passed": 2}, {"top_eV": 1.65, "top_is": "the highest point of a pull or a band, as no saddle converged", "neighbours_at_the_top_Å": "O 2.27, O 2.31, O 2.39, Si 2.57, O 2.63, O 2.86", "next_site_eV": 1.81, "neighbours_there_Å": "O 2.17, O 2.24, O 2.32, O 2.51, O 2.53", "guest_moves_Å": 4.6, "film's_largest_move_Å": 0.7, "lesser_sites_passed": 4}], "film's_bonds_changed_at_the_end": {"made": {"Si–O": 1}}, "lasting_change_in_the_film_eV": 0.0}}}, "doubts": ["Some of these results are doubtful; see the notes after them."], "notes_on_the_results": {"doubts": ["The highest top in cell 1 is the highest point of a pull or a band, as no saddle converged, so it's rough."]}, "run_times": ["further relaxations at one charge, in r²SCAN at the searches' cutoff, in our DFT code, 2 runs (121 atoms): 168 to 170 s each on one H100.", "a stretch of the search for hops, in r²SCAN at the searches' cutoff, in our DFT code, 4 runs (121 atoms): 977 to 4,079 s each on one H100.", "searches for saddles and their ends with a learned potential, and not DFT, 4 runs (121 atoms): 601 to 848 s each on one shared H100.", "saddles from proposed paths, in r²SCAN at the searches' cutoff, in our DFT code, 2 runs (121 atoms): 298 to 337 s each on one H100.", "bands that could complete a lower chain, in r²SCAN at the searches' cutoff, in our DFT code (121 atoms): 496 s on one H100.", "single points in r²SCAN, with the search for lower states, in our DFT code, 6 runs (120 to 121 atoms): 286 to 1,321 s each on 8 vCPUs (AMD EPYC 9755).", "single points in r²SCAN, then r²SCAN+rVV10, then PBEsol, with the search for lower states, in our DFT code, 6 runs (121 atoms): 293 to 761 s each on 8 vCPUs (AMD EPYC 9755).", "single points in HSE06, then DD-PBE0, with the search for lower states, in our DFT code, 6 runs (121 atoms): 39 to 72 s each on one H100.", "relaxations of the film with the guest taken out, in r²SCAN at the searches' cutoff, in our DFT code, 2 runs (120 atoms): 201 to 373 s each on 4 vCPUs (AMD EPYC 9755)."]}